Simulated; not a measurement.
{"formula": "Mg4PtBi", "space_group": "C2/c", "property": "orbital make-up of the electronic states", "method": {"name": "r²SCAN, with Löwdin's projections of the states", "program": "our DFT code", "known_error": "In our tests on 61 crystals, our DFT code and VASP agreed within 0.05 eV on a centre and 1 point on a share nine times in ten, but another choice of orbitals often changes a share by 10 to 60% of itself, and typically moves a centre by 0.1 eV, or by 0.3 for an early metal's d and 0.7 for a metal's p."}, "notes": ["Our DFT code projects the states on free atoms' orbitals, made orthogonal by Löwdin's method, and our own script averages over energy, so counts and shares are approximate.", "A shell's centre is the mean energy of the middle 80% of its filled states, over all its element's atoms, and its marks are the means around their 10% and 90% points. Its count includes its share of the bonds, so a formally empty shell has one too.", "Energies are from the Fermi level, and states are counted down to −12 eV, or −17 for Bi 6s and Bi 6p. A shell may have gaps between its marks, so its centre is a mean and needn't be a level. Weight in a distant band can pull a mark far out, and the centre too.", "Densities of states are of both spins, and are converged to about 5%, except beside narrow peaks and in dips. Those at the Fermi level are averaged over about 0.1 eV, so beside a steep edge they take in its tail.", "These states are calculated without spin–orbit coupling, which would split Bi 6p and Pt 5d."], "caution": "Some of these results are doubtful; see the notes after them.", "structure": {"cell": {"a": 8.069, "b": 12.751, "c": 5.604, "beta": 106.13}, "sites": [["Mg", "8f", 0.1069, 0.1648, 0.0442], ["Mg", "8f", 0.2247, 0.4292, 0.386], ["Pt", "4e", 0, 0.0015, 0.25], ["Bi", "4e", 0, 0.6374, 0.25]], "relaxed_in": "r²SCAN", "starting_structure": "a calculated one from the Alexandria database"}, "values": {"filled_shells": {"Pt 5d": {"electrons_per_atom": 9.4, "centre_eV": -3.73, "lower_mark_eV": -5.0, "upper_mark_eV": -2.2}, "Bi 6s": {"electrons_per_atom": 1.9, "centre_eV": -11.47, "lower_mark_eV": -11.8, "upper_mark_eV": -7.9}, "Bi 6p": {"electrons_per_atom": 4.7, "centre_eV": -3.04, "lower_mark_eV": -5.1, "upper_mark_eV": -1.1}}, "states_at_the_fermi_level_per_eV_per_atom": 0.33, "mean_states_per_eV_per_atom_in_ranges_from_the_fermi_level": {"−1.5 to 0 eV": 0.33, "−0.3 to 0 eV": 0.33, "0 to 0.3 eV": 0.3, "0 to 1.5 eV": 0.34}, "shares_at_the_fermi_level_percent": {"Bi 6p": 15, "Pt 5d": 6, "Bi 6s": 1, "the rest": 78}, "states_at_the_fermi_level_per_eV_per_atom_of_its_element": {"Pt 5d": 0.11, "Bi 6s": 0.021, "Bi 6p": 0.29}}, "ground_state": {"method": "r²SCAN", "program": "our DFT code", "energy_above_hull_meV_per_atom": 78, "magnetic_order": "none"}, "notes_on_the_results": {"notes": ["Within 1.5 eV of the Fermi level the density of states, per eV and atom and averaged over about 0.1 eV, is highest (0.45) at +1.35 eV. Within 1.5 eV of the Fermi level it is lowest (0.15) at the lower end of that range.", "The rest of the states lies in shells that aren't named, such as most elements' outer s, or in no orbital, as between the atoms. At the Fermi level it is so large that the named shells are a poor description. Most metals' empty p shells aren't projected on, so their neighbours' counts and shares take in part of that weight."]}, "run_times": {"this_property": ["Our DFT code, r²SCAN single point with density of states (12 atoms, 252 k-points, 1,200-point k-mesh for the density of states): 39 s on 16 vCPUs (AMD EPYC)."]}}